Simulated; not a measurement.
{"formula": "Cs2CeS3", "space_group": "Cmcm", "property": "effective masses", "method": {"name": "r²SCAN+rVV10 without spin–orbit coupling or phonons, as the bare bands' conductivity masses, averaged over each edge's carriers at 300 K", "program": "The DFT code and BoltzTraP2 26.3.1"}, "notes": ["A carrier's mass is the harmonic mean over directions.", "The distance to the next band is the least at one k-point, among the states within 0.1 eV of the edge.", "Values are capped at 50 mₑ. A heavier mass is only rough, and the interpolation's noise can make it far too light.", "Coordinates of k are in the reciprocal axes of the conventional cell.", "The remaining notes are on the crystal's structure and ground state.", "r²SCAN leaves the 4f electron of trivalent Ce at the Fermi level, which can make an insulator a metal. A partly filled 4f shell has several states in r²SCAN, and a calculation can end in one that is up to 0.1 eV per atom above the lowest.", "The gap in r²SCAN+rVV10 is typically 20 to 30% too narrow, by our tests."], "caution": "Some of these results are doubtful; see the notes after them.", "structure": {"cell": {"a": 12.908, "b": 9.283, "c": 7.364}, "sites": [["Cs", "8g", 0.1588, 0.1608, 0.25], ["Ce", "4c", 0, 0.5895, 0.25], ["S", "4c", 0, 0.8598, 0.25], ["S", "8e", 0.3619, 0, 0]], "relaxed_in": "r²SCAN+rVV10", "starting_structure": "a calculated one from the Alexandria database"}, "values": {"electron_mass_mₑ": "over 50", "electron_masses_by_direction_mₑ": {"along c": 27, "along b": "over 50", "along a": "over 50"}, "electron_density_of_states_mass_mₑ": 49, "effective_density_of_conduction_states_at_300_K_per_cm3": 8.6e+21, "conduction_bottom_at": "zone-boundary point k = (0.5, 0.5, 0.5)", "distance_to_the_next_conduction_band_eV": 0.0, "hole_mass_mₑ": 2.0, "hole_masses_by_direction_mₑ": {"along c": 1.0, "along b": 2.0, "along a": 15}, "hole_density_of_states_mass_mₑ": 2.7, "effective_density_of_valence_states_at_300_K_per_cm3": 1.1e+20, "valence_top_at": "zone-boundary point k = (1, 0, 0)", "distance_to_the_next_valence_band_eV": 0.1}, "ground_state": {"method": "r²SCAN+rVV10", "program": "dft", "energy_above_hull_meV_per_atom": 65, "magnetic_order": "none"}, "notes_on_the_results": {"notes": ["Electrons, whose edge lies at the zone-boundary point k = (0.5, 0.5, 0.5): 26.9 mₑ along c, 600 along b and 730 along a, with a harmonic mean of 75. Their density-of-states mass, with all bands and valleys, is 49.1 mₑ. Two bands meet at the edge, to within 5 meV.", "HSE06 puts the conduction bottom at zone-boundary point k = (1, 0, 0), so the electrons' masses may differ from these.", "The conduction band may be cerium's 4f, which r²SCAN misplaces.", "The interpolation failed our checks on a uniform k-mesh of 144 points, so these masses are from one of 360, with any finer points near the band edges.", "The remaining notes are on the crystal's structure and ground state.", "Its Ce comes out tetravalent, with no moment, which is doubtful in a compound without N, O, F or Cl: in our tests Ce was trivalent in all 30 such compounds that had a gap and a measured structure, though most of their formulas ask for that. So the real crystal, if it exists, may have moments on Ce, and then a narrower gap or none, whatever the method's usual error."], "on_the_method": {"known_error": "We have no test on bands as narrow as its electrons', whose masses depend strongly on the functional, and whose real carriers often hop as small polarons."}}, "run_times": {"this_property": ["r²SCAN+rVV10 single point with band energies, 11 runs (12 atoms, 3×3×3 k-mesh): from 12 s (bands at 32 k-points) to 1.7 min (bands at 732 k-points) on 16 vCPUs (Intel Xeon), summing to 7.4 min.", "r²SCAN+rVV10 single point with band energies, 2 runs (12 atoms, 3×3×3 k-mesh): 13 s (bands at 1 k-point) and 13 s (bands at 2 k-points) on 4 vCPUs (Intel Xeon).", "BoltzTraP2, band interpolation and Boltzmann transport (12 atoms, 19 bands, 443 irreducible k-points): 6 s on 4 vCPUs (Intel Xeon).", "BoltzTraP2, band interpolation and Boltzmann transport (12 atoms, 19 bands, 1,295 irreducible k-points): 67 s on 32 vCPUs (AMD EPYC).", "Together these used 2.6 vCPU-hours."]}}